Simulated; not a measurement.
{"material": "amorphous SiO₂/largely crystalline HfO₂ with an oxide layer of 75% Na and 25% Ta", "family": "dipole layers between amorphous silica and largely crystalline hafnia", "design": {"dopant": "Na", "codopant": "Ta", "share": 25}, "added_cations_1e14_per_cm2": {"Na": 5.44, "Ta": 1.81}, "method": "Learned potentials made this structure. NEP89 quenched the two films, and PET-MAD relaxed them, and then, with every mass set to 25 u, melted the middle of the stack at 5000 K, held it at 3200 K for 4.5 ps, cooled it to 1400 K in 9 ps and then to 100 K, and relaxed it. r²SCAN at 500 eV (PAW, Γ point, dipole correction) then relaxed it for up to 12 steps, towards 0.12 eV/Å. Atoms tagged 0 stayed where the potentials put them, and those tagged 2 moved as one body. The undoped stacks' and crystalline oxides' values were calculated beforehand in the DFT code, with the same PAW files. A threshold shift is the vacuum step of a blank, which is the same stack with a layer of HfO₂, less this stack's.", "check_against_measurements": "This method missed its check: for six elements, differences between mean shifts were 0.32 V off, where 0.25 was allowed and predicting no change gives 0.44. That supports a large change's direction, and not its size. The other quantities are unchecked. No measured shift was compared for Na.", "limits": "There is no silicon channel, gate metal or fixed charge, and the layer was put at the interface by hand. The potentials have no explicit long-range electrostatics. PET-MAD's energies favour large dipoles more than r²SCAN's do, so it probably exaggerates differences between layers. The slab's free faces can set its gap. The melt's height is fixed by an assumed volume for each oxide, which the added thickness mostly repeats.", "note": "This is one small glass. Its step scatters from glass to glass by 0.6 to 1.2 V, depending on the layer, so only the mean of many is a prediction. A state's shares are as the DFT code divides it among the atoms, and another division would give other shares.", "zero_of_the_shifts": "The blank only adds HfO₂ to HfO₂, which should shift nothing, yet its vacuum step lies 0.26 ± 0.05 V from that of the stack with no layer, for an unknown cause. So the zero of these shifts is unsure by about that much, and those from the blank were mostly more negative than the measured ones.", "threshold_shift_of_all_cells_V": {"mean": -1.334, "standard_error": 0.088, "cells": 127, "mean_from_the_stack_with_no_layer": -1.066}, "r2SCAN": {"vacuum_step_hafnia_less_silica_eV": -0.87, "slab_gap_eV": 3.414, "highest_filled_state_shares": {"Si": 0.06, "O": 0.93, "Hf": 0.0, "Na": 0.01, "Ta": 0.0}, "lowest_empty_state_shares": {"Si": 0.02, "O": 0.39, "Hf": 0.18, "Na": 0.01, "Ta": 0.4}, "threshold_shift_V": -0.526, "largest_force_left_eV_per_angstrom": 0.054, "dopants": {"Na": {"effective_coordination_number": 4.11, "oxygen_bond_angstrom": 2.351, "share_of_its_oxygens_on_Si": 0.71, "share_of_its_oxygens_on_Hf": 0.38}, "Ta": {"effective_coordination_number": 4.6, "oxygen_bond_angstrom": 1.912, "share_of_its_oxygens_on_Si": 0.2, "share_of_its_oxygens_on_Hf": 0.7}}, "Si_O_Si_bridges": 43, "oxygens_on_one_Si": 10, "O_O_bonds": 0}, "structure_from_the_learned_potentials": {"cell_angstrom": [10.5, 10.5, 28.0], "elements": "Si O O Si O O O O O O O O O O Si O O O O Si O Si O Si O O O Si O O Si O Si Si O O O O O Si O O Si Si Si Si Si O O O O O O Si Si O O O Si Si Si Si O O O O O O Si Si O O O O Hf O O Hf Hf O O Hf O O O O O Hf Hf O O Hf Hf O O Hf O O O O O Hf O O O Hf Hf Hf O O Hf O O O Hf O O O O O O O O Hf O Hf Hf Hf Hf O O O O O O O O Hf Hf Hf Hf O O O Na Ta Na O O Na O O Na O O Na Na O O Ta", "tags": "1001111100110100100000001010110110011001000101000001100100111100111110012212212222211111122211212111212122211212122211221122112121112212122211111111111111111111", "positions_angstrom": [[5.464, 4.948, 9.56], [6.033, 1.217, 6.038], [3.886, 8.082, 8.354], [4.941, 6.744, 11.866], [2.105, 0.632, 12.359], [0.968, 6.248, 11.593], [10.396, 0.712, 9.136], [7.443, 6.086, 13.773], [4.447, 2.524, 7.765], [1.002, 2.716, 5.002], [7.718, 0.226, 12.67], [6.823, 4.191, 10.0], [8.086, 0.843, 7.724], [1.629, 7.881, 9.622], [3.244, 1.565, 8.294], [6.092, 9.52, 7.57], [1.556, 3.821, 11.047], [9.304, 9.105, 7.773], [6.905, 5.936, 5.767], [1.547, 9.244, 5.605], [5.449, 5.414, 8.017], [9.769, 4.477, 8.234], [0.288, 3.91, 7.134], [2.596, 6.413, 5.728], [8.475, 8.286, 12.46], [10.462, 9.365, 5.326], [8.358, 9.783, 10.131], [6.982, 0.121, 6.74], [6.504, 8.156, 14.619], [4.096, 4.228, 10.073], [2.14, 1.703, 5.616], [9.396, 4.534, 11.346], [7.212, 7.616, 13.278], [4.805, 9.402, 8.541], [7.857, 9.764, 5.672], [9.034, 3.339, 9.094], [5.58, 6.28, 10.441], [8.753, 5.523, 7.544], [1.642, 5.239, 5.13], [3.08, 3.204, 10.792], [5.622, 3.816, 5.866], [9.032, 7.354, 5.709], [8.516, 5.862, 5.98], [8.65, 9.749, 11.728], [4.952, 2.414, 6.214], [1.005, 10.03, 12.824], [9.152, 8.893, 6.138], [4.192, 6.049, 5.709], [2.104, 0.169, 5.064], [2.278, 7.878, 5.023], [9.487, 4.816, 5.119], [2.846, 1.947, 9.818], [1.574, 8.602, 12.334], [5.515, 5.344, 6.381], [2.284, 7.912, 8.105], [5.278, 9.484, 10.033], [2.138, 6.531, 7.283], [2.01, 1.713, 7.252], [9.124, 10.46, 8.713], [1.893, 7.53, 11.182], [0.399, 4.973, 10.807], [8.254, 3.639, 10.476], [3.814, 0.082, 8.132], [1.738, 9.137, 7.209], [0.213, 5.314, 9.262], [10.174, 10.232, 11.923], [6.001, 7.933, 12.178], [3.451, 7.239, 11.462], [8.107, 1.813, 12.89], [0.465, 4.179, 5.544], [3.65, 2.209, 5.267], [7.068, 2.485, 13.925], [7.35, 10.199, 22.932], [2.102, 3.188, 22.95], [5.723, 8.441, 18.326], [2.102, 10.192, 22.937], [4.546, 6.685, 22.998], [1.923, 8.457, 18.789], [5.975, 3.188, 21.458], [9.79, 3.192, 22.996], [7.35, 3.195, 22.926], [0.73, 10.193, 21.466], [9.791, 6.695, 22.989], [8.511, 0.889, 15.637], [3.879, 7.386, 15.369], [9.633, 2.061, 13.348], [8.649, 5.089, 18.156], [7.567, 2.636, 15.864], [2.435, 4.772, 18.946], [2.102, 6.695, 22.948], [4.546, 3.183, 22.993], [0.732, 3.194, 21.475], [4.515, 3.393, 16.826], [1.29, 5.969, 14.503], [10.115, 4.942, 21.18], [3.5, 9.292, 16.061], [2.138, 8.44, 20.986], [0.871, 10.128, 19.356], [6.315, 6.857, 17.018], [0.506, 1.84, 17.098], [7.387, 8.442, 20.981], [10.37, 1.421, 15.163], [10.113, 8.444, 21.174], [1.375, 6.593, 19.291], [2.141, 4.945, 20.993], [8.645, 8.443, 22.563], [3.394, 1.435, 22.571], [6.923, 1.585, 18.844], [3.8, 4.933, 15.576], [7.388, 4.95, 20.977], [1.725, 1.342, 18.578], [4.545, 10.185, 22.996], [6.236, 10.206, 19.238], [9.791, 10.193, 22.989], [8.641, 1.443, 22.56], [7.385, 1.443, 20.974], [1.632, 2.428, 14.522], [4.217, 5.073, 18.16], [10.114, 1.446, 21.176], [4.858, 1.436, 21.174], [5.305, 9.495, 16.67], [8.496, 2.364, 17.993], [4.864, 4.939, 21.183], [3.394, 8.435, 22.572], [3.83, 8.224, 18.53], [6.702, 5.236, 18.395], [8.642, 4.942, 22.563], [10.009, 3.752, 17.682], [5.976, 10.189, 21.463], [0.842, 3.296, 19.284], [6.019, 1.86, 17.024], [2.603, 10.404, 17.491], [2.138, 1.448, 20.986], [4.862, 8.436, 21.18], [4.298, 2.433, 15.057], [7.352, 6.694, 22.942], [9.415, 3.51, 15.74], [0.732, 6.693, 21.471], [5.981, 6.689, 21.468], [3.397, 4.936, 22.576], [5.687, 6.258, 15.159], [6.137, 6.776, 19.443], [3.661, 10.399, 14.387], [6.348, 4.392, 16.347], [2.851, 4.824, 13.308], [2.312, 6.18, 15.929], [9.549, 5.092, 13.942], [3.167, 2.747, 18.201], [1.807, 7.892, 16.77], [6.97, 8.052, 9.729], [4.841, 5.813, 13.155], [0.679, 10.218, 14.397], [0.525, 1.635, 10.887], [3.613, 2.814, 12.272], [7.962, 2.361, 11.366], [4.239, 9.679, 11.898], [6.545, 10.305, 14.983], [1.362, 4.941, 17.178], [6.084, 3.333, 19.255], [3.126, 1.679, 13.824]]}, "structure_after_r2SCAN": {"cell_angstrom": [10.5, 10.5, 28.0], "elements": "Si O O Si O O O O O O O O O O Si O O O O Si O Si O Si O O O Si O O Si O Si Si O O O O O Si O O Si Si Si Si Si O O O O O O Si Si O O O Si Si Si Si O O O O O O Si Si O O O O Hf O O Hf Hf O O Hf O O O O O Hf Hf O O Hf Hf O O Hf O O O O O Hf O O O Hf Hf Hf O O Hf O O O Hf O O O O O O O O Hf O Hf Hf Hf Hf O O O O O O O O Hf Hf Hf Hf O O O Na Ta Na O O Na O O Na O O Na Na O O Ta", "tags": "1001111100110100100000001010110110011001000101000001100100111100111110012212212222211111122211212111212122211212122211221122112121112212122211111111111111111111", "positions_angstrom": [[5.47, 5.016, 9.566], [6.033, 1.217, 6.038], [3.886, 8.082, 8.354], [4.964, 6.862, 11.847], [2.163, 0.777, 12.352], [0.935, 6.346, 11.585], [10.454, 0.742, 9.039], [7.501, 6.281, 13.775], [4.447, 2.524, 7.765], [1.002, 2.716, 5.002], [7.798, 0.331, 12.676], [6.831, 4.269, 10.003], [8.086, 0.843, 7.724], [1.628, 7.927, 9.621], [3.244, 1.565, 8.294], [6.092, 9.52, 7.57], [1.567, 3.909, 11.028], [9.304, 9.105, 7.773], [6.905, 5.936, 5.767], [1.547, 9.244, 5.605], [5.449, 5.414, 8.017], [9.769, 4.477, 8.234], [0.288, 3.91, 7.134], [2.596, 6.413, 5.728], [8.537, 8.397, 12.384], [10.462, 9.365, 5.326], [8.397, 9.896, 10.114], [6.982, 0.121, 6.74], [6.582, 8.405, 14.531], [4.08, 4.317, 10.022], [2.14, 1.703, 5.616], [9.394, 4.621, 11.323], [7.261, 7.785, 13.219], [4.805, 9.402, 8.541], [7.857, 9.764, 5.672], [9.041, 3.349, 9.106], [5.581, 6.359, 10.427], [8.753, 5.523, 7.544], [1.642, 5.239, 5.13], [3.084, 3.292, 10.753], [5.622, 3.816, 5.866], [9.032, 7.354, 5.709], [8.516, 5.862, 5.98], [8.72, 9.877, 11.702], [4.952, 2.414, 6.214], [1.062, 10.182, 12.81], [9.152, 8.893, 6.138], [4.192, 6.049, 5.709], [2.104, 0.169, 5.064], [2.278, 7.878, 5.023], [9.487, 4.816, 5.119], [2.85, 2.007, 9.806], [1.606, 8.731, 12.322], [5.515, 5.344, 6.381], [2.284, 7.912, 8.105], [5.27, 9.508, 10.032], [2.138, 6.531, 7.283], [2.01, 1.713, 7.252], [9.161, 10.493, 8.68], [1.895, 7.62, 11.194], [0.401, 5.055, 10.793], [8.258, 3.711, 10.474], [3.814, 0.082, 8.132], [1.738, 9.137, 7.209], [0.212, 5.35, 9.238], [10.239, 10.368, 11.884], [6.047, 8.046, 12.114], [3.45, 7.301, 11.46], [8.152, 1.934, 12.877], [0.465, 4.179, 5.544], [3.65, 2.209, 5.267], [7.105, 2.594, 13.911], [7.498, 10.612, 22.87], [2.25, 3.601, 22.888], [5.881, 8.82, 18.296], [2.25, 10.606, 22.876], [4.693, 7.098, 22.937], [2.046, 8.855, 18.733], [6.122, 3.602, 21.396], [9.937, 3.605, 22.934], [7.497, 3.609, 22.864], [0.877, 10.607, 21.404], [9.939, 7.108, 22.928], [8.618, 1.183, 15.679], [3.997, 7.709, 15.348], [9.675, 2.209, 13.308], [8.774, 5.468, 18.028], [7.667, 2.941, 15.812], [2.532, 5.157, 18.886], [2.25, 7.108, 22.886], [4.693, 3.596, 22.932], [0.879, 3.608, 21.413], [4.606, 3.723, 16.79], [1.404, 6.319, 14.444], [10.262, 5.356, 21.118], [3.682, 9.604, 16.097], [2.286, 8.854, 20.924], [0.996, 10.522, 19.297], [6.424, 7.194, 16.97], [0.615, 2.197, 17.027], [7.534, 8.856, 20.919], [10.458, 1.66, 15.121], [10.261, 8.858, 21.112], [1.492, 7.003, 19.233], [2.289, 5.359, 20.931], [8.792, 8.857, 22.501], [3.542, 1.849, 22.509], [7.034, 1.973, 18.79], [3.874, 5.255, 15.564], [7.536, 5.364, 20.915], [1.829, 1.727, 18.512], [4.693, 10.599, 22.934], [6.353, 10.6, 19.196], [9.939, 10.607, 22.927], [8.789, 1.856, 22.498], [7.533, 1.857, 20.912], [1.675, 2.66, 14.409], [4.304, 5.454, 18.102], [10.261, 1.86, 21.114], [5.006, 1.85, 21.112], [5.511, 9.844, 16.618], [8.6, 2.746, 17.932], [5.011, 5.353, 21.121], [3.542, 8.848, 22.51], [3.964, 8.648, 18.402], [6.832, 5.611, 18.326], [8.789, 5.356, 22.501], [10.121, 4.117, 17.573], [6.124, 10.602, 21.402], [0.939, 3.688, 19.214], [6.113, 2.213, 16.986], [2.728, 10.806, 17.424], [2.286, 1.861, 20.924], [5.01, 8.85, 21.119], [4.284, 2.735, 15.043], [7.499, 7.108, 22.88], [9.508, 3.82, 15.64], [0.88, 7.107, 21.409], [6.128, 7.103, 21.406], [3.545, 5.35, 22.514], [5.766, 6.523, 15.147], [6.284, 7.155, 19.383], [3.76, 10.635, 14.371], [6.441, 4.713, 16.292], [2.924, 4.945, 13.378], [2.412, 6.547, 15.878], [9.682, 5.513, 13.953], [3.272, 3.128, 18.174], [1.925, 8.257, 16.729], [7.016, 8.138, 9.792], [4.898, 5.977, 13.165], [0.708, 10.412, 14.375], [0.569, 1.707, 10.781], [3.687, 2.949, 12.215], [7.956, 2.43, 11.347], [4.312, 9.828, 11.935], [6.774, 10.529, 14.937], [1.448, 5.322, 17.122], [6.213, 3.731, 19.197], [3.197, 1.883, 13.792]]}, "run_times": ["melt and quench of 2 cells with the learned potential PET-MAD, 64 runs (160 atoms): 1,994 to 6,026 s each on 4 vCPUs (AMD EPYC, Intel Xeon).", "r²SCAN relaxation, 127 runs (160 atoms): 106 to 1,113 s each on 16 vCPUs (AMD EPYC, Intel Xeon).", "HSE06 single point, 4 runs (160 atoms): 590 to 739 s each on 16 vCPUs (AMD EPYC, Intel Xeon)."]}